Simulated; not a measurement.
{"compound": "Nb(dmamp)2(NtBu)Cl", "formula": "C16H37ClN3NbO2", "g_per_mol": 431.8, "ligands_with_charges_guessed_from_their_bond_lengths": {"dmamp": "CN(C)CC(C)(C)[O-], bound by 1 N and 1 O in the start", "NtBu": "CC(C)(C)[N-2], bound by 1 N in the start", "Cl": "[Cl-], bound by 1 Cl in the start"}, "crystal": "This packing is hypothetical. The start is the measured structure of Ta(dmamp)2(NtBu)Cl (at 230 K, Park et al., 2012, doi:10.1021/om300436p; COD 4079060), with its Ta replaced by Nb. A real crystal of the compound, if there is one, may pack or join in another way, which would probably make it less volatile. As it's used here, it's in P2_1/c and is made of molecules, with 4 C16H37ClN3NbO2 in a primitive cell.", "method": "Plane-wave PAW DFT in VASP 6.6.1, at 520 eV, without spin–orbit coupling. rev-vdW-DF2 relaxed the crystal, with its cell and in its starting symmetry unless a mode at Γ proved clearly unstable, and the free molecule. r²SCAN-D4, r²SCAN+rVV10 and, in all but the dearest crystals, PBE0-D4 are single points on those structures. The compound is taken to stay this crystal and to evaporate whole: melting, other crystal forms, the loss of a ligand and decomposition weren't calculated, so a value doesn't show that it can be sublimed. Each molecule is in a cube that keeps it over 9 Å from its images, with a dipole correction. The crystal's k-mesh is 2×2×1 for its energies, in a primitive cell of 9.8×13.1×16.6 Å, and repeats over at least 10.5 Å for its relaxation. PBE0's exact exchange is cut off at 7 Å in both phases. No larger or smaller molecule was tried in the vapour. Its vibrations weren't calculated, so it has no vapour pressure, and the crystal's stability is untested.", "known_errors": ["In a check against measurements, rev-vdW-DF2 met our marks for enthalpies and temperatures, but missed our mark for changes between like compounds. They're mostly halides, carbonyls, cyclopentadienyls and β-diketonates, with no amide or alkoxide. Some vibrations, single points and gases' shapes were redone after its first scores.", "On 69 measured crystals the enthalpy's mean error was 13% in rev-vdW-DF2, 13% in r²SCAN-D4, 19% in r²SCAN+rVV10 and 11% in PBE0-D4, with biases of +8%, +3%, +17% and +3%. Part of that is the measurements', as two of one compound differ by 13% on average, in the 39 that have several. In rev-vdW-DF2 the change between 92 like pairs was off by 14 kJ/mol (81% of its mean size), with the right sign in 40 of the 53 changes of 10 kJ/mol or more.", "On 29, the kelvins at which a measured pressure is reached were off by 8%, 12%, 8% and 12%, in that order of methods, and the pressures by a mean 1.0, 1.6, 1.0 and 1.7 powers of ten. For the 16 metal-organics, hypothetical packings included, log10 of the calculated pressure over the measured one averaged +1.2, +1.9, +0.1 and +2.4, and 9 M(acac)3's entropies of sublimation were 12 to 20% too high, which r²SCAN+rVV10's high enthalpies offset.", "Hypothetical packings were off by 24% in 25 enthalpies and 15% in 6 temperatures, in rev-vdW-DF2. The worst temperature, ZrBr4's, was off by -44%.", "A second DFT program, our DFT code, repeated 44 early crystals' static energies on the same structures. It differed by a mean 1.5% in r²SCAN+rVV10, but was always lower in rev-vdW-DF2: by 4 to 7% for compounds with carbon, and by up to 18% for halides.", "In small crystals, 680 eV (six tested) or finer grids (five) moved the static energies by 0.6% at most. Another 3 Å on the least vacuum and the mesh's least repeat (eleven) moved them by up to 0.3%, or 2% in SbI3. A larger cell for the vibrations moved six crystals' entropies by up to 1.6%, and their lowest optical modes by up to 7%, but in 39 whose first cell had forces of over 0.04 eV/Å it moved the entropy by up to 6%, and in 17 of those a low mode by 10 to 58%. ", "For a random 30 early molecules of over 35 atoms, a longer search of the gas's shapes, from another seed, gained at most 0.6 kJ/mol (0.3% of the static energy). "], "spin": {"net_unpaired_electrons": "0", "about": "No other spin of the crystal's own molecule was calculated."}, "sublimation": [{"change": "Nb(dmamp)2(NtBu)Cl, crystal → Nb(dmamp)2(NtBu)Cl, gas", "static_energy_kJ_per_mol": {"rev-vdW-DF2": 123.7, "r²SCAN-D4": 107.9, "r²SCAN+rVV10": 128.2, "PBE0-D4": 101.7, "range": "26.5 kJ/mol, 23% of their mean size"}, "enthalpy_at_298_K_kJ_per_mol_guessed_as_2RT_less": {"rev-vdW-DF2": 118.7, "r²SCAN-D4": 102.9, "r²SCAN+rVV10": 123.2, "PBE0-D4": 96.8, "range": "26.4 kJ/mol, 24% of their mean size"}}], "parts_of_the_first_static_energy_kJ_per_mol": {"parting_the_rigid_molecules_in_rev-vdW-DF2": 129.5, "their_relaxing_in_the_gas_in_rev-vdW-DF2": -5.8, "the_D4_term_of_r²SCAN-D4": 74.6, "the_D4_term_of_PBE0-D4": 115.1}, "in_rev-vdW-DF2": {"mean_bonds_Å": {"relaxed_crystal": {"Nb–Cl": 2.456, "Nb–N": 2.278, "Nb–O": 1.96}, "gas": {"Nb–Cl": 2.431, "Nb–N": 2.293, "Nb–O": 1.958}}, "crystal": {"density_g_per_cm3": 1.345, "short_contacts_between_molecules_Å": {"C···H": 2.69, "H···H": 2.2, "O···H": 2.67, "Nb···C": 4.11}, "space_group": "P2_1/c", "hall_symbol": "-P 2ybc", "cell_Å_and_degrees": [9.827, 13.093, 18.825, 90.0, 118.283, 90.0], "fractional_sites": "Nb 0.8595 0.3266 0.7646; Cl 0.7439 0.1887 0.8067; O 0.8347 0.3980 0.6676; O 0.8601 0.4309 0.8394; N 0.0596 0.2962 0.8209; N 0.8359 0.1992 0.6657; N 0.5818 0.4047 0.7103; C 0.3278 0.2878 0.8465; C 0.2278 0.1719 0.9187; C 0.2575 0.3598 0.9485; C 0.0322 0.4203 0.6264; C 0.7576 0.3879 0.5253; C 0.7639 0.4276 0.9347; C 0.7465 0.5858 0.8567; C 0.2165 0.2788 0.8823; C 0.8844 0.3641 0.6114; C 0.7386 0.4690 0.8531; C 0.6730 0.1793 0.6068; C 0.9112 0.1000 0.6997; C 0.4464 0.3403 0.6613; C 0.5710 0.4989 0.6649; C 0.9208 0.2487 0.6272; C 0.5817 0.4275 0.7871; H 0.2988 0.2319 0.7976; H 0.4483 0.2741 0.8930; H 0.3204 0.3649 0.8214; H 0.1514 0.1669 0.9465; H 0.3477 0.1561 0.9652; H 0.1934 0.1118 0.8725; H 0.2570 0.4365 0.9246; H 0.3730 0.3453 0.9996; H 0.1716 0.3587 0.9704; H 0.0112 0.5028 0.6155; H 0.0751 0.3909 0.5856; H 0.1223 0.4086 0.6892; H 0.6473 0.3503 0.5109; H 0.7927 0.3631 0.4804; H 0.7372 0.4709 0.5187; H 0.7717 0.3437 0.9346; H 0.6666 0.4491 0.9455; H 0.8711 0.4588 0.9842; H 0.8602 0.6101 0.9050; H 0.6569 0.6164 0.8702; H 0.7295 0.6196 0.7996; H 0.6648 0.1305 0.5568; H 0.6131 0.2517 0.5818; H 0.6168 0.1406 0.6379; H 0.8486 0.0615 0.7273; H 0.0304 0.1136 0.7465; H 0.9130 0.0508 0.6524; H 0.4556 0.2684 0.6933; H 0.4417 0.3237 0.6030; H 0.3378 0.3797 0.6493; H 0.5583 0.4785 0.6054; H 0.4712 0.5460 0.6573; H 0.6778 0.5433 0.6963; H 0.8981 0.2074 0.5712; H 0.0441 0.2401 0.6705; H 0.5586 0.3546 0.8083; H 0.4864 0.4812 0.7768"}, "gas": {"Nb(dmamp)2(NtBu)Cl": {"search": "The learned potential OrbMol-v2 relaxed 32 shaken starts, with any groups turned, and no other isomer tried. DFT relaxed the shape that it has in the crystal's start, and the potential's lowest. They ended within 0.3 kJ/mol.", "ligand_atoms_at_bonding_distance": "Nb has 1 Cl and 3 N and 2 O", "dipole_D": 3.53, "structure_Å": "Nb 0.031 -0.046 -0.133; Cl -0.906 -0.735 -2.268; O -0.573 0.614 1.617; O 1.167 -1.595 0.203; N 1.351 1.043 -0.617; N -1.533 1.818 -0.450; N -1.430 -2.080 0.723; C 2.624 3.112 -0.964; C 2.819 1.152 -2.534; C 3.726 0.980 -0.187; C 0.536 2.550 2.540; C -1.884 2.088 2.985; C 1.543 -3.656 -0.947; C 1.522 -3.554 1.551; C 2.613 1.576 -1.068; C -0.759 1.988 1.947; C 0.890 -2.989 0.272; C -2.927 1.381 -0.251; C -1.434 2.508 -1.753; C -2.817 -2.201 0.243; C -1.437 -2.076 2.197; C -1.093 2.743 0.625; C -0.643 -3.205 0.179; H 1.837 3.551 -1.597; H 3.594 3.513 -1.298; H 2.458 3.435 0.075; H 2.001 1.535 -3.163; H 2.822 0.054 -2.613; H 3.775 1.541 -2.921; H 4.718 1.313 -0.534; H 3.683 -0.119 -0.221; H 3.597 1.295 0.861; H 0.753 2.061 3.502; H 0.459 3.637 2.708; H 1.368 2.354 1.848; H -2.841 1.717 2.591; H -2.028 3.132 3.306; H -1.619 1.488 3.868; H 1.183 -3.178 -1.870; H 1.299 -4.731 -0.985; H 2.636 -3.547 -0.894; H 2.605 -3.364 1.530; H 1.361 -4.642 1.614; H 1.115 -3.090 2.458; H -3.209 0.711 -1.075; H -3.615 2.249 -0.233; H -3.011 0.837 0.697; H -0.390 2.794 -1.928; H -2.077 3.410 -1.767; H -1.747 1.820 -2.547; H -3.422 -1.384 0.662; H -3.270 -3.163 0.562; H -2.834 -2.136 -0.853; H -2.120 -1.293 2.551; H -1.769 -3.059 2.590; H -0.441 -1.839 2.584; H -1.862 3.527 0.790; H -0.182 3.232 0.254; H -0.912 -3.278 -0.885; H -0.936 -4.157 0.671"}}}, "run_times": ["r²SCAN single point on a molecule, to choose its spin, in VASP (60 atoms): 85 s on 16 vCPUs (AMD EPYC).", "rev-vdW-DF2 relaxation of a crystal and its cell in VASP (240 atoms): 2,421 s on 32 vCPUs (AMD EPYC).", "single points on a crystal, up to r²SCAN+rVV10, in VASP (240 atoms): 605 s on 32 vCPUs (AMD EPYC).", "single points on a crystal, up to PBE0, in VASP (240 atoms): 3,650 s on 32 vCPUs (AMD EPYC).", "rev-vdW-DF2 single point on a molecule in its crystal's shape, in VASP (60 atoms): 192 s on 16 vCPUs (AMD EPYC).", "a search of a molecule's shapes, with the learned potential OrbMol-v2 (60 atoms): 116 s on 8 vCPUs (Intel Xeon).", "rev-vdW-DF2 relaxation of a molecule in VASP, 2 runs (60 atoms): 1,087 to 3,369 s each on 16 vCPUs (AMD EPYC).", "single points on a molecule, up to r²SCAN+rVV10, in VASP (60 atoms): 696 s on 16 vCPUs (AMD EPYC).", "single points on a molecule, up to PBE0, in VASP (60 atoms): 648 s on 16 vCPUs (AMD EPYC)."]}